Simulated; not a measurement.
{"formula": "La2Ga4Al3", "space_group": "Cmce", "property": "Bader charges", "method": {"name": "r²SCAN, with Bader's analysis of the density", "program": "our DFT code", "known_error": "In our tests on over 100 crystals, our DFT code's and VASP's mean charges of an element differed by 0.01 e in the median, and by about 0.3 e at most, in perchlorates, where our DFT code's match a calculation with all the electrons."}, "notes": ["Sites are numbered by element in the order of the structure's list, and are given only where an element's atoms differ by 0.05 e or more.", "A Bader charge is not an oxidation state: in a salt it's usually smaller, and in an alloy it also counts how the atoms share the space.", "Our own script averages the atoms' charges, and gives any maximum of the density on a bond between two like atoms of a non-metal or metalloid to those atoms.", "Electrons between the atoms, as in an electride, count as an atom's unless the density has a maximum there."], "values": {"mean_charges_e": {"La": 1.3, "Ga": -1.13, "Al": 0.64}, "charges_of_unlike_sites_e": {"Ga1": -1.25, "Ga2": -1.01, "Al1": 0.94, "Al2": 0.48}, "mean_basin_volumes_Å3": {"La": 22.9, "Ga": 24.2, "Al": 14.8}}, "structure": {"cell": {"a": 5.931, "b": 15.744, "c": 8.009}, "sites": [["La", "8f", 0, 0.1137, 0.4125], ["Ga", "8e", 0.25, 0.4464, 0.25], ["Ga", "8f", 0, 0.1825, 0.0338], ["Al", "4a", 0, 0, 0], ["Al", "8e", 0.25, 0.2826, 0.25]], "relaxed_in": "r²SCAN", "starting_structure": "a calculated one from the Alexandria database"}, "ground_state": {"method": "r²SCAN", "program": "our DFT code", "energy_above_hull_meV_per_atom": 88, "magnetic_order": "none"}, "run_times": {"this_property": ["Our DFT code, r²SCAN single point with Bader charges (18 atoms, 240 k-points): 27 s on 16 vCPUs (Intel Xeon)."]}}